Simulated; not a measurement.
{"formula": "In3GaAs4", "space_group": "P-43m", "property": "point defect", "of": {"defect": "Si on Ga's site"}, "method": {"name": "r²SCAN+rVV10 supercell at one k-point, searched from several starting structures in PBEsol, corrected for its size, and set against HSE06's band edges", "program": "VASP 6.6.1, with our DFT code for the band edges and the permittivity, and pydefect 0.10.1 for the correction", "known_error": "Twenty donors' levels were 0.15 eV from measured ones on average, but the seven deeper than 0.1 eV were 0.4 off and the worst 1.4; formation energies were 0.5 eV off for Schottky and Frenkel pairs, nearly all in halides, and a like calculation of neutral oxygen vacancies was 0.8 eV off."}, "notes": ["Charges from +1 to −1 were calculated, in a supercell of 48 atoms whose images lie 10.3 Å apart. There, at one mean-value k-point, away from Γ, VASP relaxed nine defect structures with PBEsol, and then, with r²SCAN+rVV10, the best at each charge that the defect held. A relaxation stops, often at its first step in the second functional, once it is predicted to gain under 4 meV more in the first or 8 meV in the second, and that gain is counted. One that runs out of steps may have up to 50 meV left. The size correction (after Kumagai and Oba) uses a static permittivity of 14.5, from our DFT code's perturbation theory with r²SCAN. That functional gives this crystal a direct gap of only 0.28 eV, so the permittivity is a rough one, from a coarse k-mesh that avoids the points of high symmetry."], "caution": "Some of these results are doubtful; see the notes after them.", "values": {"host_band_gap_eV": 0.58, "stable_charges": [1, 0], "transition_levels": [{"charges": "+1/0", "above_valence_band_eV": 0.58, "below_conduction_band_eV": 0.0, "kind": "shallow donor"}], "formation_energy_with_fermi_level_at_valence_band_top_eV": {"+1": -0.24, "0": 0.33}, "formation_energy_with_fermi_level_in_mid_gap_eV": 0.05, "growth_for_these_energies": {"favours_the_defect": "most", "chemical_potentials_from_elements_at_0_K_eV": {"Si": 0.0, "Ga": -0.66}, "in_equilibrium_with": ["the phases into which the crystal would decompose, in its place", "solid InAs from the Materials Project", "solid SiAs (structure by analogy)"]}}, "structure": {"cell": {"a": 5.973}, "sites": [["In", "3c", 0, 0.5, 0.5], ["Ga", "1a", 0, 0, 0], ["As", "4e", 0.2395, 0.2395, 0.2395]], "relaxed_in": "r²SCAN+rVV10", "starting_structure": "an ordered model of a disordered alloy, made by putting other elements into a structure from the Materials Project or the Crystallography Open Database and relaxing it with the learned potential PET-OMat"}, "ground_state": {"method": "r²SCAN+rVV10", "program": "our DFT code", "energy_above_hull_meV_per_atom": 15, "magnetic_order": "none"}, "notes_on_the_results": {"notes": ["Aligned by the mean electrostatic potential, HSE06's valence-band top lies 0.14 eV below r²SCAN+rVV10's, and its conduction-band bottom 0.18 eV above r²SCAN+rVV10's, whose gap is 0.26 eV with the supercell's settings. Unless it is said below, a deep level stays put while those edges move, so its depth changes by that edge's shift.", "The level (+1/0) is shallow: no deeper state of its electron was found by a search that began in PBEsol, and a hydrogen-like model with a calculated band mass of 0.052 free-electron masses binds it by under 0.01 eV.", "At a charge of +1, it has 4 As at 2.40 Å, where Ga had 4 As at 2.48 Å.", "These energies put the crystal 15 meV per atom above its competing phases of other formulas, which is within the functional's error, so it is taken as level with them, which narrows the chemical potentials' range or fixes them.", "With the Fermi level at the valence-band top, the formation energy is 2.94 eV at a charge of −1. By these runs that charge is never stable, and in a larger cell the defect may not keep it.", "With the Fermi level less than 0.24 eV above the valence-band top its energy is below zero, so it would form until it had pushed the Fermi level back.", "A DX centre isn't ruled out, since the search has missed that deep state of charge −1 in other such donors. With so narrow a gap in r²SCAN the bands are far from parabolic, so the band mass is rough, and so is a shallow level's depth. Only the nearest neighbours are listed, so longer bonds may be left out.", "The remaining notes are on the crystal's structure and ground state.", "In r²SCAN+rVV10, a gap as narrow as this crystal's is often half the real one, or less."]}, "run_times": {"this_property": ["Our DFT code, r²SCAN single point, 2 runs (8 atoms): 9 s (54 k-points) and 15 s (256 k-points) on 4 vCPUs (Intel Xeon).", "Our DFT code, r²SCAN single point with band energies, 4 runs (8 atoms): from 9 s (5×5×5 k-mesh, bands at 4 k-points) to 16 s (108 k-points, bands at 51 k-points) on 4 vCPUs, summing to 47 s.", "Our DFT code, HSE06 single point with band energies, 2 runs (8 atoms, 5×5×5 k-mesh): 37 s (bands at 1 k-point) and 44 s (bands at 3 k-points) on 16 vCPUs (AMD EPYC).", "Our DFT code, r²SCAN DFPT permittivity and Born charges with their ground state (8 atoms, 54 k-points): 3.3 min on 4 vCPUs (Intel Xeon).", "Our DFT code, r²SCAN DFPT Γ-point phonons with their ground state (8 atoms, 54 k-points): 17 min on 4 vCPUs (Intel Xeon).", "pydefect, finite-size charge corrections, 8 runs: 2 to 3 s each on 4 vCPUs (Intel Xeon), summing to 17 s.", "Its runs, timed or not, include those on the perfect crystal, and any on an element, but not those behind its hull of competing phases."]}}